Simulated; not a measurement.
{"formula": "Ni3Pd3S8", "space_group": "R-3m", "property": "relaxed structure and formation energy", "method": {"name": "r²SCAN", "program": "dft", "known_error": "On magnetic metals in our tests, it missed measured formation enthalpies by 0.08 eV per atom and volumes by 2% on average. Its competing phases and elements may have used any of our builds. Put on one zero, their energies agreed within 0.13 meV per atom in nine of ten, but about one magnetic run in fifty ended in another state."}, "notes": ["A learned potential took the relaxation's first steps, and DFT finished it. No distortion of lower symmetry was looked for, except any that an order of spins or orbitals brings, so the crystal may be unstable against one.", "The hull is built from a list of measured and predicted phases of these elements, in the same method. Most of those were relaxed by a learned potential and then loosely by DFT, which in a few left the potential's cell as it was.", "In our tests the cohesive energies of 22 transition metals missed by 0.4 eV per atom on average, and a compound carries its elements' errors in proportion.", "The states at the Fermi level are averaged over about 0.1 eV.", "A label such as Pd1 counts that element's sites, in the structure's order.", "Our list of phases has no other structure of this formula, so none was compared."], "caution": "Some of these results are doubtful; see the notes after them.", "values": {"formation_energy_eV_per_atom": -0.39, "energy_above_hull_meV_per_atom": 69, "cohesive_energy_eV_per_atom": 3.95, "band_gap_eV": 0.0, "states_at_fermi_level_per_eV_per_atom": 0.43, "unenhanced_sommerfeld_coefficient_mJ_per_K2_per_mol_of_atoms": 1.01, "density_g_per_cm3": 5.4, "volume_Å3_per_atom": 16.51, "magnetic_order": "ferromagnetic", "kind_of_order_is_decided_in_this_method": false, "net_moment_μB_per_formula_unit": 0.62, "dimensions_of_bonding": 3, "is_polar": false, "nearest_neighbours_Å": {"Ni–S": 2.29, "Pd–S": 2.33}, "neighbours": {"Ni": "6 S (4 at 2.29 and 2 at 2.30 Å) [NiS₆ octahedron, angles 83 to 97°]", "Pd1": "6 S at 2.39 Å [PdS₆ octahedron, angles 81 to 99°]", "Pd2": "4 S (3 at 2.33 and 1 at 2.34 Å) [PdS₄ tetrahedron, angles 106 to 113°]", "S1": "3 Ni at 2.30 Å and 1 Pd at 2.34 Å", "S2": "2 Ni at 2.29 Å and 2 Pd at 2.33 and 2.39 Å"}, "shortest_distances_of_other_pairs_Å": {"Ni–Ni": 3.42, "Ni–Pd": 3.47}, "lowest_mixture_of_other_formulas": [{"formula": "NiPd3S4", "space_group": "P4_2/m", "share_of_atoms": 0.571, "formation_energy_eV_per_atom": -0.482, "structure_is_from": "our own calculations"}, {"formula": "NiS2", "space_group": "Pa-3", "share_of_atoms": 0.429, "formation_energy_eV_per_atom": -0.429, "structure_is_from": "the Materials Project"}], "energy_above_that_mixture_meV_per_atom": 69}, "structure": {"cell": {"a": 6.842, "c": 17.102}, "sites": [["Ni", "9d", 0.5, 0, 0.5], ["Pd", "3a", 0, 0, 0], ["Pd", "6c", 0, 0, 0.3727], ["S", "6c", 0, 0, 0.2361], ["S", "18h", 0.1519, 0.8481, 0.0918]], "relaxed_in": "r²SCAN", "before_relaxation": {"source": "a calculated one from the Alexandria database", "space_group": "R-3m", "cell": {"a": 6.892, "c": 17.187}, "sites": [["Ni", "9d", 0.5, 0, 0.5], ["Pd", "3a", 0, 0, 0], ["Pd", "6c", 0, 0, 0.3732], ["S", "6c", 0, 0, 0.2357], ["S", "18h", 0.1512, 0.8488, 0.0924]]}}, "notes_on_the_results": {"notes": ["Through its 6 S, Ni shares edges with 4 Ni and 2 Pd, and corners with 6 Pd. Through its 6 S, Pd1 shares edges with 6 Ni, and corners with 6 Pd (Pd–S–Pd 116°). Through its 4 S, Pd2 shares corners with 9 Ni and 3 Pd (Pd–S–Pd 116°).", "The formation energy is relative to ferromagnetic fcc Ni, fcc Pd (ferromagnetic in r²SCAN, unlike the real metal; the moments lower that metal by about 10 meV per Pd atom) and orthorhombic S₈.", "The magnetic order is undecided, since the lowest states are too close to rank with confidence. DFT often gives a metal weak moments that the real one lacks, so this one's may not be real."]}, "run_times": {"relaxation_and_ground_state": ["The learned potential PET-OMat, first guess at the structure, which DFT may not use (14 atoms): 10 s on 4 vCPUs (AMD EPYC).", "r²SCAN single point, 5 runs (14 atoms): from 14 s (50 k-points, spin-polarised) to 67 s (200 k-points, spin-polarised, light settings) on 4 vCPUs, summing to 3.5 min.", "r²SCAN single point, 8 runs (spin-polarised): from 15 s (14 atoms, 5×5×5 k-mesh, light settings) to 77 s (28 atoms, 256 k-points) on 16 vCPUs (AMD EPYC), summing to 4.9 min.", "r²SCAN relaxation, 4 runs (spin-polarised): from 16 s (14 atoms, 6×6×6 k-mesh, 5 steps) to 3.3 min (28 atoms, 256 k-points, 4 steps) on 16 vCPUs (AMD EPYC), summing to 4.4 min.", "r²SCAN single point (28 atoms, 100 k-points, spin-polarised, light settings): 1.8 min on 16 vCPUs (AMD EPYC).", "r²SCAN single point with band energies (14 atoms, 8×8×8 k-mesh, bands at 111 k-points, spin-polarised): 31 s on 16 vCPUs (AMD EPYC).", "Together these used 3.3 vCPU-hours."]}}